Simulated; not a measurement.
{"formula": "Hg4Se3S", "space_group": "Pmn2_1", "property": "Seebeck coefficient against doping and temperature", "of": {"carriers": "electrons"}, "method": {"name": "Boltzmann equation at a constant relaxation time, on HSE06's bands with spin–orbit coupling, as our own script fitted them to its levels and r²SCAN's", "program": "The DFT code and BoltzTraP2 26.3.1", "known_error": "In our tests on five undoped semimetals at 300 K, it had the wrong sign in two, and missed the measured coefficients by 8 to 79 μV/K, while it gave another, Fe₂VAl, a false gap of about 1 eV. In later tests with the DFT code on ScAs and WSi₂, whose bands overlap by over 1 eV, it had the right signs, and missed their small coefficients by up to 7 μV/K. In our tests on 16 doped crystals with gaps under 1 eV in r²SCAN, it missed 66 measured coefficients by 20 μV/K in the median, and nine in ten by under 70."}, "notes": ["BoltzTraP2 interpolated the bands from 118 k-points that symmetry leaves distinct, and misses further points near the edges by about 3 meV.", "The undoped values hang on the gap, and the coefficient above all on the assumption that electrons and holes have the same relaxation time.", "Each mass is that of one parabolic band with as many electrons and the same conductivity or Seebeck coefficient. Those are of the electrons alone, and count the undoped crystal's own among them.", "The values without an axis are for grains of all orientations side by side.", "While one sign of carrier conducts, the coefficient depends on how the relaxation time changes with energy, and not on its length. The second set of values has scattering in proportion to the density of states, which in doped crystals missed measurements by more, nearly always falling short, and sometimes had the wrong sign.", "Doping only moves the Fermi level in the static crystal's bands, which is crude at 10²¹ per cm³. Phonon drag and polarons are left out, and whether the crystal can be so doped or so heated isn't calculated."], "caution": "Some of these results are doubtful; see the notes after them.", "structure": {"cell": {"a": 8.591, "b": 7.447, "c": 7.035}, "sites": [["Hg", "2a", 0, 0.1547, 0], ["Hg", "2a", 0, 0.8276, 0.4856], ["Hg", "4b", 0.244, 0.671, 0.0025], ["Se", "2a", 0, 0.1619, 0.6215], ["Se", "4b", 0.2486, 0.333, 0.1232], ["S", "2a", 0, 0.8319, 0.1219]], "relaxed_in": "r²SCAN+rVV10", "starting_structure": "a calculated one from the Alexandria database"}, "values": {"net_doping_per_cm3": [1e+18, 1e+19, 1e+20, 1e+21], "seebeck_coefficient_microvolt_per_K": {"300 K": [-85, -37, null, null], "600 K": [-81, -72, null, null], "900 K": [-78, -89, null, null]}, "seebeck_coefficient_with_scattering_by_density_of_states_microvolt_per_K": {"300 K": [-56, 0, null, null], "600 K": [-45, -7, null, null], "900 K": [-38, -19, null, null]}, "seebeck_coefficient_by_axis_microvolt_per_K": {"a": {"300 K": [-78, -35, null, null], "600 K": [-73, -68, null, null], "900 K": [-71, -85, null, null]}, "b": {"300 K": [-84, -36, null, null], "600 K": [-78, -70, null, null], "900 K": [-75, -87, null, null]}, "c": {"300 K": [-97, -40, null, null], "600 K": [-95, -77, null, null], "900 K": [-89, -97, null, null]}}, "conductivity_over_relaxation_time_1e18_per_ohm_m_s": {"300 K": [0.74, 3.3, null, null], "600 K": [1.5, 3.2, null, null], "900 K": [2.5, 3.6, null, null]}, "conductivity_over_relaxation_time_by_axis_1e18_per_ohm_m_s": {"a": {"300 K": [0.85, 3.4, null, null], "600 K": [1.6, 3.3, null, null], "900 K": [2.6, 3.7, null, null]}, "b": {"300 K": [0.78, 3.3, null, null], "600 K": [1.5, 3.3, null, null], "900 K": [2.6, 3.6, null, null]}, "c": {"300 K": [0.6, 3.2, null, null], "600 K": [1.3, 3.1, null, null], "900 K": [2.4, 3.5, null, null]}}, "undoped_seebeck_coefficient_microvolt_per_K": {"300 K": -86, "600 K": -77, "900 K": -75}, "undoped_seebeck_coefficient_with_scattering_by_density_of_states_microvolt_per_K": {"300 K": -93, "600 K": -52, "900 K": -41}, "undoped_seebeck_coefficient_by_axis_microvolt_per_K": {"a": {"300 K": -75, "600 K": -67, "900 K": -68}, "b": {"300 K": -85, "600 K": -74, "900 K": -72}, "c": {"300 K": -106, "600 K": -92, "900 K": -86}}, "undoped_conductivity_over_relaxation_time_1e18_per_ohm_m_s": {"300 K": 0.49, "600 K": 1.4, "900 K": 2.5}, "undoped_conductivity_over_relaxation_time_by_axis_1e18_per_ohm_m_s": {"a": {"300 K": 0.57, "600 K": 1.5, "900 K": 2.6}, "b": {"300 K": 0.52, "600 K": 1.4, "900 K": 2.5}, "c": {"300 K": 0.37, "600 K": 1.2, "900 K": 2.3}}, "undoped_carriers_of_each_sign_per_cm3": {"300 K": 6.9e+17, "600 K": 2.8e+18, "900 K": 6.8e+18}, "fermi_level_above_the_conduction_band_bottom_eV": {"300 K": [0.08, 0.28, null, null], "600 K": [0.13, 0.27, null, null], "900 K": [0.19, 0.27, null, null]}, "conductivity_mass_in_electron_masses": {"300 K": [0.047, 0.085, null, null], "600 K": [0.065, 0.088, null, null], "900 K": [0.086, 0.098, null, null]}, "seebeck_mass_in_electron_masses": {"300 K": [0.039, 0.057, null, null], "600 K": [0.045, 0.059, null, null], "900 K": [0.058, 0.065, null, null]}, "highest_power_factor_over_relaxation_time_1e10_W_per_m_K2_s": {"300 K": 0.55, "600 K": 1.8, "900 K": 3.6}, "doping_at_that_power_factor_per_cm3": {"300 K": 1e+18, "600 K": 2e+19, "900 K": 4e+19}, "seebeck_coefficient_at_that_power_factor_microvolt_per_K": {"300 K": -80, "600 K": -58, "900 K": -69}, "gap_of_these_bands_eV": 0.01}, "ground_state": {"method": "r²SCAN+rVV10", "program": "dft", "energy_above_hull_meV_per_atom": 34, "magnetic_order": "none"}, "notes_on_the_results": {"notes": ["The bands are r²SCAN's, corrected by a fit to HSE06's own levels at 59 k-points. Near the edges the fit misses a point that is left out of it by about 23 meV, on average.", "The bands have a gap of 0.01 eV, against next to no gap or overlap in r²SCAN with spin–orbit coupling. A narrow gap or an overlap can change much with the method, and these results with it. HSE06 was made self-consistent on a thin k-mesh, which can widen a narrow gap by about 0.05 eV.", "Within 0.3 eV of their bottom, the conduction bands have minima at Γ (one valley). Near the valence band's top the fit misses one of HSE06's own levels by 68 meV.", "If the real crystal has a gap, even HSE06 may leave it too narrow or closed, since the structure was relaxed without one, which can move the bonds that set it.", "The undoped crystal's own electrons and holes change the coefficient by 10 μV/K or more up to 10¹⁸ per cm³ at 300 K, up to 10¹⁸ at 600 K and up to 10¹⁹ at 900 K, and the second set's often at heavier doping and lower temperature too. Those values hang on the gap, and on giving electrons and holes the same relaxation time.", "A null Seebeck coefficient at one doping is where the Fermi level would lie over 0.5 eV beyond the gap, which wasn't calculated.", "The highest power factor is sought among the dopings of 10¹⁷ to 10²¹ per cm³ that give the coefficient the carriers' own sign, and leave the Fermi level within 0.5 eV of the gap. At 300, 600 and 900 K its coefficient is under 100 μV/K in size, so the carriers' own conduction of heat would leave a poor thermoelectric.", "The remaining notes are on the crystal's structure and ground state.", "The ground state's bands, in r²SCAN+rVV10, touch or overlap only slightly, and that functional can close a real gap."]}, "run_times": {"this_property": ["r²SCAN single point (16 atoms, 24 k-points): 18 s on 4 vCPUs (AMD EPYC).", "r²SCAN single point (16 atoms, 200 k-points): 22 s on 16 vCPUs (AMD EPYC).", "r²SCAN single point with band energies (16 atoms, 96 k-points, bands at 126 k-points): 43 s on 16 vCPUs (AMD EPYC).", "r²SCAN single point with band energies, 2 runs (16 atoms, 96 k-points): 48 s (bands at 4 k-points) and 49 s (bands at 7 k-points) on 4 vCPUs (AMD EPYC).", "r²SCAN+SOC single point with band energies, 6 runs (16 atoms, 120 k-points): from 80 s (bands at 5 k-points) to 1.8 min (bands at 33 k-points) on 16 vCPUs, summing to 9.3 min.", "Gaussian-process model of a hybrid's correction to the bands, 5 runs: 2 to 3 s each on 4 vCPUs (AMD EPYC), summing to 11 s.", "HSE06+SOC single point with band energies, 9 runs (16 atoms, 8 k-points, bands at 6 k-points, light settings): 2.2 to 3.2 min each on 32 vCPUs (AMD EPYC), summing to 25 min.", "BoltzTraP2, band interpolation and Boltzmann transport (16 atoms, 14 bands, 118 irreducible k-points): 8 s on 4 vCPUs (AMD EPYC).", "BoltzTraP2, band interpolation and search for valleys (16 atoms, 14 bands, 118 irreducible k-points): 6 s on 4 vCPUs (AMD EPYC).", "Together these used 16 vCPU-hours."]}}